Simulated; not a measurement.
{"formula": "CaY2Cu6", "space_group": "P6/mmm", "property": "relaxed structure and formation energy", "method": {"name": "r²SCAN", "program": "dft", "known_error": "On alloys and other crystals with few anions or none in our tests, it missed measured formation enthalpies by 0.05 eV per atom and volumes by 1.5% on average. Its competing phases and elements may have used any of our builds. Put on one zero, their energies agreed within 0.13 meV per atom in nine of ten, but about one magnetic run in fifty ended in another state."}, "notes": ["A learned potential took the relaxation's first steps, and DFT finished it. No distortion of lower symmetry was looked for, except any that an order of spins or orbitals brings, so the crystal may be unstable against one.", "The hull is built from a list of measured and predicted phases of these elements, in the same method. Most of those were relaxed by a learned potential and then loosely by DFT, which in a few left the potential's cell as it was.", "In our tests the cohesive energies of 22 transition metals missed by 0.4 eV per atom on average, and a compound carries its elements' errors in proportion.", "The states at the Fermi level are averaged over about 0.1 eV.", "The formation energy is relative to fcc Ca, hcp Y (ferromagnetic in r²SCAN, unlike the real metal; the moments lower that metal by about 40 meV per Y atom) and fcc Cu.", "Our list of phases has no other structure of this formula, so none was compared."], "structure": {"cell": {"a": 7.255, "c": 3.655}, "sites": [["Ca", "1a", 0, 0, 0], ["Y", "2c", "1/3", "2/3", 0], ["Cu", "6k", 0.3348, 0, 0.5]], "relaxed_in": "r²SCAN", "before_relaxation": {"source": "a calculated one from the Alexandria database", "space_group": "P6/mmm", "cell": {"a": 7.33, "c": 3.66}, "sites": [["Ca", "1a", 0, 0, 0], ["Y", "2c", "1/3", "2/3", 0], ["Cu", "6k", 0.3347, 0, 0.5]]}}, "values": {"formation_energy_eV_per_atom": -0.172, "energy_above_hull_meV_per_atom": 31, "cohesive_energy_eV_per_atom": 3.92, "band_gap_eV": 0.0, "states_at_fermi_level_per_eV_per_atom": 0.55, "unenhanced_sommerfeld_coefficient_mJ_per_K2_per_mol_of_atoms": 1.29, "density_g_per_cm3": 5.97, "volume_Å3_per_atom": 18.51, "magnetic_order": "none", "dimensions_of_bonding": 3, "is_polar": false, "nearest_neighbours_Å": {"Cu–Cu": 2.4, "Y–Cu": 3.03, "Ca–Cu": 3.04}, "neighbours": {"Ca": "12 Cu at 3.04 Å", "Y": "12 Cu at 3.03 Å and 2 Y at 3.65 Å", "Cu": "3 Cu (1 at 2.40 and 2 at 2.43 Å), 4 Y at 3.03 Å and 2 Ca at 3.04 Å"}, "shortest_distances_of_other_pairs_Å": {"Ca–Ca": 3.65}, "lowest_mixture_of_other_formulas": [{"formula": "YCu2", "space_group": "Imma", "share_of_atoms": 0.556, "formation_energy_eV_per_atom": -0.244, "structure_is_from": "the Materials Project"}, {"formula": "CaCu", "space_group": "P2_1/m", "share_of_atoms": 0.222, "formation_energy_eV_per_atom": -0.108, "structure_is_from": "the Materials Project"}, {"formula": "YCu5", "space_group": "P6/mmm", "share_of_atoms": 0.222, "formation_energy_eV_per_atom": -0.194, "structure_is_from": "the Materials Project"}], "energy_above_that_mixture_meV_per_atom": 31}, "notes_on_the_results": {"notes": ["The relaxed crystal is itself among the listed phases, one from Alexandria.", "No lower state came from starting with parallel or opposed spins."]}, "run_times": {"relaxation_and_ground_state": ["The learned potential PET-MAD, first guess at the structure, which DFT may not use (9 atoms): 13 s on 4 vCPUs (AMD EPYC).", "r²SCAN single point, 10 runs: from 10 s (9 atoms, 250 k-points, light settings) to 30 s (18 atoms, 5×5×5 k-mesh, spin-polarised, light settings) on 4 vCPUs (AMD EPYC), summing to 2.9 min.", "r²SCAN single point, 2 runs (18 atoms, 180 k-points, spin-polarised, light settings): 18 to 24 s each on 16 vCPUs (AMD EPYC).", "r²SCAN relaxation (9 atoms, 250 k-points, 4 steps): 19 s on 4 vCPUs (AMD EPYC).", "r²SCAN single point with band energies (9 atoms, 396 k-points, bands at 132 k-points): 8 s on 16 vCPUs (AMD EPYC).", "Together these used 27 vCPU-minutes."]}}